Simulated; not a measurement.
{"formula": "Sc4Ir2Au", "space_group": "R-3m", "property": "orbital make-up of the electronic states", "method": {"name": "r²SCAN, with Löwdin's projections of the states", "program": "our DFT code", "known_error": "In our tests on 61 crystals, our DFT code and VASP agreed within 0.05 eV on a centre and 1 point on a share nine times in ten, but another choice of orbitals often changes a share by 10 to 60% of itself, and typically moves a centre by 0.1 eV, or by 0.3 for an early metal's d and 0.7 for a metal's p."}, "notes": ["Our DFT code projects the states on free atoms' orbitals, made orthogonal by Löwdin's method, and our own script averages over energy, so counts and shares are approximate.", "A shell's centre is the mean energy of the middle 80% of its filled states, over all its element's atoms, and its marks are the means around their 10% and 90% points. Its count includes its share of the bonds, so a formally empty shell has one too.", "Energies are from the Fermi level, and states are counted down to −12 eV, or −17 for Sc 3d. A shell may have gaps between its marks, so its centre is a mean and needn't be a level. Weight in a distant band can pull a mark far out, and the centre too.", "Densities of states are of both spins, and are converged to about 5%, except beside narrow peaks and in dips. Those at the Fermi level are averaged over about 0.1 eV, so beside a steep edge they take in its tail.", "The rest of the states lies in shells that aren't named, such as most elements' outer s, or in no orbital, as between the atoms. Most metals' empty p shells aren't projected on, so their neighbours' counts and shares take in part of that weight.", "The d shell of Sc is wide enough to take in part of the neighbours' states, so its weight in the filled states and at the Fermi level can be too high.", "These states are calculated without spin–orbit coupling, which would split Au 5d and Ir 5d."], "values": {"filled_shells": {"Sc 3d": {"electrons_per_atom": 1.8, "centre_eV": -2.29, "lower_mark_eV": -5.0, "upper_mark_eV": -0.3}, "Ir 5d": {"electrons_per_atom": 8.2, "centre_eV": -2.82, "lower_mark_eV": -3.8, "upper_mark_eV": -2.1}, "Au 5d": {"electrons_per_atom": 9.5, "centre_eV": -5.63, "lower_mark_eV": -6.0, "upper_mark_eV": -4.0}}, "states_at_the_fermi_level_per_eV_per_atom": 0.45, "mean_states_per_eV_per_atom_in_ranges_from_the_fermi_level": {"−1.5 to 0 eV": 0.43, "−0.3 to 0 eV": 0.5, "0 to 0.3 eV": 0.45, "0 to 1.5 eV": 0.79}, "shares_at_the_fermi_level_percent": {"Sc 3d": 54, "Ir 5d": 7, "Au 5d": 1, "the rest": 37}, "states_at_the_fermi_level_per_eV_per_atom_of_its_element": {"Sc 3d": 0.42, "Ir 5d": 0.12, "Au 5d": 0.046}}, "structure": {"cell": {"a": 4.586, "c": 22.172}, "sites": [["Sc", "6c", 0, 0, 0.1299], ["Sc", "6c", 0, 0, 0.3815], ["Ir", "6c", 0, 0, 0.2515], ["Au", "3a", 0, 0, 0]], "relaxed_in": "r²SCAN", "starting_structure": "a calculated one from the Alexandria database"}, "ground_state": {"method": "r²SCAN", "program": "our DFT code", "energy_above_hull_meV_per_atom": 21, "magnetic_order": "none"}, "notes_on_the_results": {"notes": ["Within 1.5 eV of the Fermi level the density of states, per eV and atom and averaged over about 0.1 eV, is highest (1.54) at the upper end of that range. Within 1.5 eV of the Fermi level it is lowest (0.23) at −0.90 eV."]}, "run_times": {"this_property": ["Our DFT code, r²SCAN single point with density of states (7 atoms, 9×9×9 k-mesh, 17×17×17 k-mesh for the density of states): 21 s on 16 vCPUs (AMD EPYC)."]}}